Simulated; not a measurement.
{"formula": "Cr2AsTe6", "space_group": "P-31m", "property": "electric field gradients and quadrupole couplings", "method": {"name": "r²SCAN+rVV10", "program": "dft", "known_error": "In our tests on 74 crystals, none a known magnet or with a U, 83 quadrupole couplings lay typically 10% from the measured ones, but small ones can be far off, and in four salts with nearly degenerate d orbitals Fe's Mössbauer splittings were mostly 1.6 to 3 times too large."}, "notes": ["The gradients are for atoms at rest. Vzz is the tensor's principal value of largest size. A coupling is the size of eQVzz/h, for the isotope's tabulated quadrupole moment Q (Stone, IAEA, INDC(NDS)-0833, 2021).", "Spin–orbit coupling is left out, which can move the gradients at and beside Te. In our tests it moved some heavy elements' by next to nothing, and Bi's in Bi₂Se₃ by over half.", "The gradients are those of the magnetic state, whose order, uneven filling of the orbitals or slight distortion can give a site a gradient or an asymmetry that the structure's symmetry forbids. Where it makes a site's atoms differ, the largest is given. An NQR line leaves out the hyperfine field of that order, which would split it.", "The remaining notes are on the crystal's structure and ground state.", "r²SCAN+rVV10 can give a metal moments that are too large, or that the real one lacks, and can choose the wrong order."], "caution": "Some of these results are doubtful; see the notes after them.", "values": {"sites": {"Cr": {"Vzz_1e21_V_per_m2": 0.92, "asymmetry": 0.0, "isotope": "53Cr", "quadrupole_coupling_size_MHz": 3.35, "highest_NQR_line_MHz": 1.68}, "As": {"Vzz_1e21_V_per_m2": 0.75, "asymmetry": 0.0, "Vzz_axis": "along c", "isotope": "75As", "quadrupole_coupling_size_MHz": 5.66, "highest_NQR_line_MHz": 2.83}, "Te": {"Vzz_1e21_V_per_m2": 35.9, "asymmetry": 0.42}}}, "structure": {"cell": {"a": 7.015, "c": 5.568}, "sites": [["Cr", "2c", "1/3", "2/3", 0], ["As", "1a", 0, 0, 0], ["Te", "6k", 0.3522, 0, 0.2651]], "relaxed_in": "r²SCAN+rVV10", "starting_structure": "a calculated one from the Alexandria database"}, "ground_state": {"method": "r²SCAN+rVV10", "program": "dft", "energy_above_hull_meV_per_atom": 32, "magnetic_order": "antiferromagnetic"}, "notes_on_the_results": {"notes": ["At As, a coarser mesh of k-points changes the gradient by 11%.", "By Löwdin's projections, As's p orbital along the axis of Vzz holds 1.04 electrons, and the two across it 1.04 each on average. These counts move charge from anions to cations, so they compare only between sites with like neighbours, and to about 0.03 electron. In our tests an imbalance of under 0.2 electron followed the gradient poorly.", "At Cr and Te, a coarser mesh of k-points may change the gradient by up to a quarter, or by 0.04 × 10²¹ V/m² where it is small."]}, "run_times": {"this_property": ["r²SCAN+rVV10 single point with electric field gradients, 2 runs (18 atoms, spin-polarised): 35 s (245 k-points) and 58 s (486 k-points) on 16 vCPUs (AMD EPYC).", "r²SCAN+rVV10 single point (18 atoms, 245 k-points, spin-polarised): 33 s on 16 vCPUs (AMD EPYC).", "Together these used 34 vCPU-minutes."]}}